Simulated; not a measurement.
{"formula": "TaNbC2", "space_group": "R3m", "property": "Bader charges", "method": {"name": "r²SCAN, with Bader's analysis of the density", "program": "our DFT code", "known_error": "In our tests on over 100 crystals, our DFT code's and VASP's mean charges of an element differed by 0.01 e in the median, and by about 0.3 e at most, in perchlorates, where our DFT code's match a calculation with all the electrons."}, "notes": ["Sites are numbered by element in the order of the structure's list, and are given only where an element's atoms differ by 0.05 e or more.", "A Bader charge is not an oxidation state: in a salt it's usually smaller, and in an alloy it also counts how the atoms share the space.", "Our own script averages the atoms' charges, and gives any maximum of the density on a bond between two like atoms of a non-metal or metalloid to those atoms.", "Electrons between the atoms, as in an electride, count as an atom's unless the density has a maximum there.", "The values leave out spin–orbit coupling."], "structure": {"cell": {"a": 3.118, "c": 16.231}, "sites": [["Ta", "3a", 0, 0, 0], ["Nb", "3a", 0, 0, 0.1777], ["C", "3a", 0, 0, 0.4193], ["C", "3a", 0, 0, 0.5919]], "relaxed_in": "r²SCAN", "starting_structure": "a calculated one from the Alexandria database"}, "values": {"mean_charges_e": {"Ta": 2.03, "Nb": 1.6, "C": -1.81}, "charges_of_unlike_sites_e": {"C1": -1.72, "C2": -1.91}, "mean_basin_volumes_Å3": {"Ta": 10.6, "Nb": 11.8, "C": 11.6}}, "ground_state": {"method": "r²SCAN", "program": "our DFT code", "energy_above_hull_meV_per_atom": 72, "magnetic_order": "none"}, "notes_on_the_results": {"notes": ["The remaining notes are on the crystal's structure and ground state.", "The crystal lies 72 meV per atom above another structure of this formula, one from our own calculations in space group P6_3/mmc."]}, "run_times": {"this_property": ["Our DFT code, r²SCAN single point with Bader charges (4 atoms, 4,624 k-points): 31 s on 4 vCPUs (AMD EPYC)."]}}